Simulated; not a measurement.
{"formula": "Pt5P2", "space_group": "C2/c", "property": "surface energy and work function", "of": {"face": "(0 0 1)", "termination": "Pt, with Pt at 0.48 Å and P at 1.41 Å beneath it as cut"}, "method": {"name": "r²SCAN on a slab", "program": "dft", "known_error": "In our r²SCAN tests, work functions were 0.2 eV too low on average and up to 0.7 (37 faces of 16 crystals), and five elements' mean surface energies within 21% of measurement; compounds' are untested."}, "notes": ["The surface stress is rough: in our test on one face of a metal, it went from 0.8 to 1.9 N/m with the mesh and the thickness.", "The cut breaks 34.0 Pt–Pt (2.79 to 2.92 Å) and 13.6 Pt–P (2.38 to 2.60 Å) bonds per nm², for the two new faces together.", "The slab is bare and stoichiometric. A learned potential (PET-OMat) chose its cut and starting positions, from which r²SCAN relaxed it. A reconstruction may have been missed, and no other thickness was tried.", "The values leave out spin–orbit coupling."], "values": {"surface_energy_J_per_m2": 1.58, "work_function_eV": 4.84, "tensile_surface_stress_averaged_over_directions_N_per_m": 0.6, "outer_atoms_move_out_from_slab_middle_A": {"Pt": -0.25}}, "structure": {"cell": {"a": 10.874, "b": 5.41, "c": 7.466, "beta": 99.65}, "sites": [["Pt", "4e", 0, 0.1109, 0.25], ["Pt", "8f", 0.1189, 0.2744, 0.9687], ["Pt", "8f", 0.1443, 0.2254, 0.5961], ["P", "8f", 0.1585, 0.4058, 0.2767]], "relaxed_in": "r²SCAN", "starting_structure": "a calculated one from the Materials Project", "slab": {"atoms": 28, "thickness_A": 14.7, "surface_cell": {"a": 5.41, "b": 6.07, "gamma": 116.4}}}, "ground_state": {"method": "r²SCAN", "program": "dft", "energy_above_hull_meV_per_atom": 0, "magnetic_order": "none"}, "run_times": {"this_property": ["The learned potential PET-OMat, first guess at the structure, which DFT may not use (14 atoms): 8 s on 4 vCPUs (AMD EPYC).", "The learned potential PET-OMat, screening and relaxations of candidate slabs, 3 runs (at most 112 atoms): from 61 s (1 face) to 6.6 min (16 faces) on 16 vCPUs, summing to 8.8 min.", "r²SCAN relaxation in a fixed cell, 3 runs (cell with vacuum): from 26 s (28 atoms, 35 k-points, 5 steps) to 82 s (42 atoms, 30 k-points, 5 steps) on 16 vCPUs (AMD EPYC), summing to 2.5 min.", "r²SCAN single point, 6 runs: from 36 s (28 atoms, 80 k-points, cell with vacuum) to 2.0 min (42 atoms, 72 k-points, cell with vacuum) on 16 vCPUs (AMD EPYC), summing to 5.8 min.", "Together these used 4.6 vCPU-hours.", "These runs were for 3 cuts of its faces together."]}}